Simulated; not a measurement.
{"formula": "Mg3Pd12Au", "space_group": "P4/mmm", "property": "Bader charges", "method": {"name": "r²SCAN, with Bader's analysis of the density", "program": "our DFT code", "known_error": "In our tests on over 100 crystals, our DFT code's and VASP's mean charges of an element differed by 0.01 e in the median, and by about 0.3 e at most, in perchlorates, where our DFT code's match a calculation with all the electrons."}, "notes": ["Sites are numbered by element in the order of the structure's list, and are given only where an element's atoms differ by 0.05 e or more.", "A Bader charge is not an oxidation state: in a salt it's usually smaller, and in an alloy it also counts how the atoms share the space.", "Our own script averages the atoms' charges, and gives any maximum of the density on a bond between two like atoms of a non-metal or metalloid to those atoms.", "Electrons between the atoms, as in an electride, count as an atom's unless the density has a maximum there.", "The values leave out spin–orbit coupling."], "structure": {"cell": {"a": 3.93, "c": 15.799}, "sites": [["Mg", "1a", 0, 0, 0], ["Mg", "2g", 0, 0, 0.2489], ["Pd", "1c", 0.5, 0.5, 0], ["Pd", "1d", 0.5, 0.5, 0.5], ["Pd", "2h", 0.5, 0.5, 0.2483], ["Pd", "4i", 0, 0.5, 0.1244], ["Pd", "4i", 0, 0.5, 0.3723], ["Au", "1b", 0, 0, 0.5]], "relaxed_in": "r²SCAN", "starting_structure": "a calculated one from the Alexandria database"}, "values": {"mean_charges_e": {"Mg": 1.62, "Pd": -0.39, "Au": -0.15}, "charges_of_unlike_sites_e": {"Pd1": -0.54, "Pd2": 0.01, "Pd3": -0.51, "Pd4": -0.53, "Pd5": -0.26}, "mean_basin_volumes_Å3": {"Mg": 5.3, "Pd": 17.6, "Au": 17.2}}, "ground_state": {"method": "r²SCAN", "program": "our DFT code", "energy_above_hull_meV_per_atom": 17, "magnetic_order": "none"}, "run_times": {"this_property": ["Our DFT code, r²SCAN single point with Bader charges (16 atoms, 864 k-points): 34 s on 16 vCPUs (Intel Xeon)."]}}